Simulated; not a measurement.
{"formula": "MgZnSe2", "space_group": "P-4m2", "property": "a dopant's or impurity's charge states, levels and formation energy", "of": {"defect": "Ti on Zn's site"}, "series": ["Guests on Zn's site in MgZnSe2 (P-4m2)", "Ti on Zn's site in different crystals"], "results": {"r²SCAN+rVV10": {"method": {"name": "r²SCAN+rVV10 supercell at one k-point, searched from several starting structures in PBEsol, corrected for its size, and set against HSE06's band edges, with the energies of the states that are stable or nearly so from a larger supercell of 96 atoms", "program": "VASP 6.6.1 for the supercells and the alignment of the band edges, and our DFT code for the host's permittivities, gap in HSE06 and competing phases, with our own scripts for the search, the relaxations and the size correction", "known_error": "As it's run here, against 45 measured levels of 3d metals on a site (19 in Si or Ge), this method was 0.21 eV off on average, or 17% of the gap (101% at worst), and mostly too high, where guessing mid-gap is 24% off. Any that it didn't find in the gap (8) count as at its edge. That missed our pass mark, since it often mistook the change from one guest to another. As it's run here, 30 levels of 3d metals were 0.19 eV from measured ones on average, or 22% of their mean depth, and mostly too high. Any that it didn't find in the gap (1) count as at its edge. The tests of the method as it's run here weren't blind: the calculation, and our rules for which values count, were refined after results on those cases had been seen, though nothing was fitted to them. With earlier builds and no larger supercell, a blind test passed our mark on 28 levels of Ti to Cu, nearly all in tetrahedral semiconductors, whose depths were 0.18 eV from measured ones on average (21% of the mean depth), though both in gaps of over 3.5 eV were 0.8 eV too high. Formation energies were checked only for 8 interstitial 3d metals in Si, and were 0.43 eV (16%) from measured ones on average, and mostly too low.", "formation_energies": "They are VASP's, all lowered by 0.06 eV, which is our DFT code's difference from it on single points at a charge of +1, each with its own elements. That is because VASP's PAW files here are lighter."}, "values": {"host_band_gap_in_HSE06_eV": 2.94, "stable_charges": [2, 1, 0], "transition_levels": [{"charges": "+2/+1", "above_valence_band_eV": 0.86, "below_conduction_band_eV": 2.09}, {"charges": "+1/0", "above_valence_band_eV": 1.86, "below_conduction_band_eV": 1.08}], "formation_energy_with_fermi_level_at_valence_band_top_eV": {"+2": -1.59, "+1": -0.73, "0": 1.13, "-1": 4.89}, "formation_energy_with_fermi_level_in_mid_gap_eV": 0.74, "growth_for_these_energies": {"favours_the_defect": "most", "chemical_potentials_from_elements_at_0_K_eV": {"Ti": -1.02, "Zn": -0.01}, "in_equilibrium_with": ["the phases into which the crystal would decompose, in its place", "solid TiZn₁₆ from the Materials Project", "solid ZnSe from the Materials Project", "solid Ti₃Se₄ from the Materials Project"]}, "unpaired_electrons": {"+2": 0, "+1": 1, "0": 2}}, "bader_charges": {"method": "Bader's partition of r²SCAN+rVV10's density in our DFT code, on VASP's structures and spins, in units of e. They are usually much smaller than formal charges.", "by_the_cell's_charge": {"+2": {"guest": 1.74, "atom_that_it_replaces": 0.85, "nearest_neighbours": [{"element": "Se", "count": 4, "mean_charge": -1.17, "in_the_perfect_crystal": -1.25}]}, "+1": {"guest": 1.6, "atom_that_it_replaces": 0.85, "nearest_neighbours": [{"element": "Se", "count": 4, "mean_charge": -1.28, "in_the_perfect_crystal": -1.25}]}, "0": {"guest": 1.35, "atom_that_it_replaces": 0.85, "nearest_neighbours": [{"element": "Se", "count": 4, "mean_charge": -1.36, "in_the_perfect_crystal": -1.25}]}}}, "second_code": {"method": "Our DFT code repeated the stable states in r²SCAN+rVV10 as single points on VASP's structures and spins, with its own PAW files and its own energies of the elements. It then searched each for a lower electronic state, with the spin free and the atoms held. The structures, the band edges, any change in a larger supercell and any hydrogen-like estimate are taken from the first calculation, so those aren't checked.", "levels_above_valence_band": {"(+2/+1)": {"VASP_eV": 0.86, "dft_eV": 0.84, "difference_as_percent_of_the_gap": -0.5}, "(+1/0)": {"VASP_eV": 1.86, "dft_eV": 1.87, "difference_as_percent_of_the_gap": 0.4}}, "formation_energy_from_the_elements_in_mid_gap": {"VASP_eV": -0.21, "dft_eV": -0.27, "difference_as_percent": -27.6}, "search_by_charge": {"+2": "It found no state more than 0.05 eV lower.", "+1": "It found no state more than 0.05 eV lower.", "0": "It found no state more than 0.05 eV lower."}}, "g0w0": {"method": "Our DFT code ran G₀W₀ from r²SCAN, without spin–orbit coupling, on the host's own cell, with a k-mesh of 4×4×3, and on the defect's closed shells, with the supercell's 48 sites and one k-point. A closed shell's quasiparticle gives the level with the atoms held, and our own code corrects that for the cell's size, taking its charge as a point. VASP's energy of the relaxation that follows is added where an electron leaves, and subtracted where one arrives. A level that takes several electrons at once is the mean of its steps. These levels weren't converged in the cell's size or checked against measurements, and a d or f level can depend strongly on the functional from which G₀W₀ starts.", "host's_gap_eV": 3.52, "levels": {"(+2/+1)": {"r²SCAN+rVV10's_level_as_percent_of_HSE06's_gap": 29, "G₀W₀'s_level_above_its_valence_band_eV": 1.18, "as_percent_of_its_gap": 33, "steps": [{"from_charge": 2, "to_charge": 1, "G₀W₀'s_level_with_the_atoms_held_eV": 1.47, "r²SCAN+rVV10's_relaxation_energy_eV": 0.35, "change_in_a_larger_supercell_eV": 0.05}]}}}}, "HSE06": {"method": {"name": "HSE06 supercell at one k-point, with the atoms relaxed from where r²SCAN+rVV10 left them after a search in PBEsol, and corrected for its size, with r²SCAN+rVV10's changes of energy in a larger supercell of 96 atoms", "program": "Our DFT code, after the semilocal runs in VASP 6.6.1, with our own scripts for the search, the relaxations and the size correction", "known_error": "As it's run here, against 45 measured levels of 3d metals on a site (19 in Si or Ge), this method was 0.18 eV off on average, or 16% of the gap (101% at worst), where guessing mid-gap is 24% off. Any that it didn't find in the gap (7) count as at its edge. That missed our pass mark, since it often mistook the change from one guest to another. As it's run here, 30 levels of 3d metals were 0.18 eV from measured ones on average, or 21% of their mean depth. Any that it didn't find in the gap (5) count as at its edge. The tests of the method as it's run here weren't blind: the calculation, and our rules for which values count, were refined after results on those cases had been seen, though nothing was fitted to them."}, "values": {"host_band_gap_eV": 2.94, "stable_charges": [2, 1, 0], "transition_levels": [{"charges": "+2/+1", "above_valence_band_eV": 0.51, "below_conduction_band_eV": 2.43}, {"charges": "+1/0", "above_valence_band_eV": 1.75, "below_conduction_band_eV": 1.2}], "capture_of_a_carrier": {"charge_before": 0, "captures": "hole", "zero_phonon_line_eV": 1.75, "relaxation_energy_eV": 0.39, "mean_phonon_energy_meV": 29, "huang_rhys_factor": 13.7, "classical_barrier_to_nonradiative_capture_eV": 1.15, "emission_peak_if_radiative_eV": 1.35, "emission_width_at_300_K_eV": 0.35}}}, "DD-RSH-CAM": {"method": {"name": "DD-RSH-CAM supercell at one k-point, with the atoms relaxed from where r²SCAN+rVV10 left them after a search in PBEsol, and corrected for its size, with r²SCAN+rVV10's changes of energy in a larger supercell of 96 atoms", "program": "Our DFT code, after the semilocal runs in VASP 6.6.1, with our own scripts for the search, the relaxations and the size correction", "known_error": "As it's run here, against 42 measured levels of 3d metals on a site (19 in Si or Ge), this method was 0.23 eV off on average, or 19% of the gap (89% at worst), where guessing mid-gap is 24% off. Any that it didn't find in the gap (7) count as at its edge. That missed our pass mark, since it often mistook the change from one guest to another. It gave no value for 3 more. As it's run here, 27 levels of 3d metals were 0.44 eV from measured ones on average, or 51% of their mean depth. We count that as a miss. Any that it didn't find in the gap (7) count as at its edge. It gave no value for 3 more, which may be the harder ones. The tests of the method as it's run here weren't blind: the calculation, and our rules for which values count, were refined after results on those cases had been seen, though nothing was fitted to them."}, "values": {"host_band_gap_eV": 3.75, "stable_charges": [2, 1, 0], "transition_levels": [{"charges": "+2/+1", "above_valence_band_eV": 0.48, "below_conduction_band_eV": 3.27}, {"charges": "+1/0", "above_valence_band_eV": 1.94, "below_conduction_band_eV": 1.81}], "capture_of_a_carrier": {"charge_before": 0, "captures": "hole", "zero_phonon_line_eV": 1.94, "relaxation_energy_eV": 0.46, "mean_phonon_energy_meV": 29, "huang_rhys_factor": 15.8, "classical_barrier_to_nonradiative_capture_eV": 1.21, "emission_peak_if_radiative_eV": 1.48, "emission_width_at_300_K_eV": 0.38}}}}, "formation_energy_from_the_elements_in_mid_gap": {"about": "The guest comes from its element at 0 K, and any atom that it replaces returns to its own, so no compound limits their chemical potentials. The Fermi level is in the middle of HSE06's gap, and each method has its own lowest charge there. The elements have r²SCAN's structures and magnetic orders in each method, but for weak moments and moves worth under 0.05 eV, and any change that r²SCAN found in a larger supercell is added in each. Unless it's noted otherwise, the r²SCAN and rev-vdW-DF2 values are VASP's, shifted by our DFT code's difference from it on single points in r²SCAN. The HSE06 value comes from the same code and supercells as its levels, with no dispersion forces. The rev-vdW-DF2 value comes from single points in VASP on r²SCAN's structures and spins, at each charge within 0.5 eV of the lowest in r²SCAN. HSE06's and rev-vdW-DF2's formation energies haven't been checked against measurements. HSE06's value rests on elemental Ti, and a hybrid is poorly suited to a metal with partly filled d bands.", "r²SCAN+rVV10": {"program": "VASP, shifted towards our DFT code", "charge": 1, "energy_eV": -0.27}, "HSE06": {"program": "our DFT code", "charge": 1, "energy_eV": -0.45, "by_charge_with_fermi_level_at_valence_band_top_eV": {"+2": -2.43, "+1": -1.93, "0": -0.18}}, "rev-vdW-DF2": {"program": "VASP, shifted towards our DFT code", "charge": 1, "energy_eV": 0.0}, "agreement": {"on_the_sign": "too near zero to tell", "spread_eV": 0.45, "spread_as_percent_of_the_mean_size": 188}}, "explaining_quantities": {"about": "These are for the first supercell, and the charges that came out stable, except those whose energy is only an estimate. Each functional relaxes from the last one's structure, and stops once it's predicted to gain under 8 meV more (16 in r²SCAN, after its first step), so distances may be a few hundredths of an Å off its own minimum, or still the last one's. One k-point can split bonds that should be equal, by as much as 6% for a soft centre in a narrow gap, and so a splitting of that size doesn't show a real distortion. A guest's move off its site may be false too. Orbitals are Kohn–Sham ones at the supercell's one k-point, which misses the band edges, and count from that functional's own valence-band top with no correction for the cell's charge, so they aren't transition levels. The nearest atoms needn't all be bonded.", "host_band_edges_on_r²SCAN+rVV10's_structure_with_the_mean_potentials_aligned": {"r²SCAN+rVV10": {"valence_band_top_eV": 0.0, "conduction_band_bottom_eV": 2.42}, "HSE06": {"valence_band_top_eV": -0.35, "conduction_band_bottom_eV": 2.6}}, "host_static_permittivity_in_r²SCAN_principal_values": [7.8, 8.1, 8.1], "r²SCAN+rVV10": {"moments_and_shares": "within VASP's atomic spheres", "nearest_atoms_of_the_replaced_atom_Å": {"Se": [2.47, 2.47, 2.47, 2.47]}, "by_charge": {"+2": {"no_atom_moved_in_this_functional": true, "nearest_atoms_Å": {"Se": [2.41, 2.41, 2.41, 2.41]}, "guest_off_its_site_Å": 0.01, "largest_move_of_a_host_atom_Å": 0.17, "the_cell's_moment_μB": 0, "highest_filled_orbital": {"eV": -0.32, "percent_on_the_guest": 0}, "lowest_empty_orbital": {"eV": 1.22, "percent_on_the_guest": 84}}, "+1": {"no_atom_moved_in_this_functional": true, "nearest_atoms_Å": {"Se": [2.47, 2.47, 2.48, 2.48]}, "guest_off_its_site_Å": 0.01, "largest_move_of_a_host_atom_Å": 0.11, "the_cell's_moment_μB": 1, "moment_on_the_guest_μB": 0.9, "highest_filled_orbital": {"eV": 0.99, "percent_on_the_guest": 84}, "lowest_empty_orbital": {"eV": 1.65, "percent_on_the_guest": 88}}, "0": {"nearest_atoms_Å": {"Se": [2.58, 2.59, 2.59, 2.59]}, "guest_off_its_site_Å": 0.0, "largest_move_of_a_host_atom_Å": 0.12, "the_cell's_moment_μB": 2, "moment_on_the_guest_μB": 1.62, "highest_filled_orbital": {"eV": 2.0, "percent_on_the_guest": 91}, "lowest_empty_orbital": {"eV": 3.3, "percent_on_the_guest": 70}}}}, "HSE06": {"moments_and_shares": "Hirshfeld's and Voronoi's, in our DFT code", "nearest_atoms_of_the_replaced_atom_Å": {"Se": [2.47, 2.47, 2.47, 2.47]}, "by_charge": {"+2": {"nearest_atoms_Å": {"Se": [2.39, 2.38, 2.39, 2.39]}, "guest_off_its_site_Å": 0.01, "largest_move_of_a_host_atom_Å": 0.16, "the_cell's_moment_μB": 0, "highest_filled_orbital": {"eV": -0.34, "percent_on_the_guest": 0}, "lowest_empty_orbital": {"eV": 2.05, "percent_on_the_guest": 70}}, "+1": {"no_atom_moved_in_this_functional": true, "nearest_atoms_Å": {"Se": [2.48, 2.48, 2.48, 2.48]}, "guest_off_its_site_Å": 0.01, "largest_move_of_a_host_atom_Å": 0.11, "the_cell's_moment_μB": 1, "moment_on_the_guest_μB": 0.93, "highest_filled_orbital": {"eV": 0.22, "percent_on_the_guest": 60}, "lowest_empty_orbital": {"eV": 2.63, "percent_on_the_guest": 76}}, "0": {"nearest_atoms_Å": {"Se": [2.57, 2.57, 2.57, 2.58]}, "guest_off_its_site_Å": 0.0, "largest_move_of_a_host_atom_Å": 0.11, "the_cell's_moment_μB": 2, "moment_on_the_guest_μB": 1.73, "highest_filled_orbital": {"eV": 1.49, "percent_on_the_guest": 78}, "lowest_empty_orbital": {"eV": 4.0, "percent_on_the_guest": 2}}}}, "DD-RSH-CAM": {"moments_and_shares": "Hirshfeld's and Voronoi's, in our DFT code", "nearest_atoms_of_the_replaced_atom_Å": {"Se": [2.48, 2.48, 2.48, 2.48]}, "by_charge": {"+2": {"nearest_atoms_Å": {"Se": [2.39, 2.39, 2.39, 2.39]}, "guest_off_its_site_Å": 0.01, "largest_move_of_a_host_atom_Å": 0.17, "the_cell's_moment_μB": 0, "highest_filled_orbital": {"eV": -0.36, "percent_on_the_guest": 0}, "lowest_empty_orbital": {"eV": 2.96, "percent_on_the_guest": 68}}, "+1": {"no_atom_moved_in_this_functional": true, "nearest_atoms_Å": {"Se": [2.48, 2.48, 2.49, 2.49]}, "guest_off_its_site_Å": 0.01, "largest_move_of_a_host_atom_Å": 0.11, "the_cell's_moment_μB": 1, "moment_on_the_guest_μB": 0.95, "highest_filled_orbital": {"eV": -0.32, "percent_on_the_guest": 0}, "lowest_empty_orbital": {"eV": 3.65, "percent_on_the_guest": 73}}, "0": {"nearest_atoms_Å": {"Se": [2.59, 2.59, 2.59, 2.59]}, "guest_off_its_site_Å": 0.0, "largest_move_of_a_host_atom_Å": 0.12, "the_cell's_moment_μB": 2, "moment_on_the_guest_μB": 1.78, "highest_filled_orbital": {"eV": 0.79, "percent_on_the_guest": 73}, "lowest_empty_orbital": {"eV": 4.83, "percent_on_the_guest": 2}}}}}, "structure": {"host": {"relaxed_in": "r²SCAN+rVV10", "relaxed_by": "our DFT code", "cell": {"a": 4.081, "c": 5.816}, "sites": [["Mg", "1a", 0, 0, 0], ["Zn", "1c", 0.5, 0.5, 0.5], ["Se", "2g", 0, 0.5, 0.2628]], "starting_structure": "an ordered model of a disordered alloy, made by putting other elements into a structure from the Materials Project or the Crystallography Open Database and relaxing it with the learned potential PET-OMat"}, "defect_in_r²SCAN+rVV10": {"supercell_vectors_Å": [[-4.081, -8.161, -5.816], [4.081, -8.161, 5.816], [-8.161, 4.081, 5.816]], "the_16_nearest_atoms_from_the_guest_by_charge_Å": {"+2": [["Se", 2.01, 0.0, -1.32], ["Se", -2.01, 0.0, -1.33], ["Se", 0.0, 2.02, 1.31], ["Se", 0.0, -2.03, 1.3], ["Mg", 2.09, 2.01, 2.94], ["Mg", -2.08, -2.03, 2.93], ["Mg", -2.08, 2.02, 2.95], ["Mg", 2.08, -2.03, 2.94], ["Mg", -2.0, -2.09, -2.96], ["Mg", 2.04, -2.08, -2.95], ["Mg", -2.01, 2.09, -2.96], ["Mg", 2.03, 2.09, -2.95], ["Zn", -4.18, 0.0, 0.08], ["Zn", 4.2, -0.01, 0.09], ["Zn", 0.02, 4.2, -0.1], ["Zn", 0.01, -4.21, -0.11]], "+1": [["Se", 0.0, -2.08, 1.34], ["Se", -0.01, 2.08, 1.34], ["Se", -2.07, 0.0, -1.36], ["Se", 2.08, 0.0, -1.34], ["Mg", 2.06, 2.03, 2.92], ["Mg", 2.06, -2.04, 2.92], ["Mg", 2.04, -2.06, -2.92], ["Mg", 2.05, 2.07, -2.92], ["Mg", -2.06, -2.04, 2.93], ["Mg", -2.03, -2.06, -2.94], ["Mg", -2.03, 2.06, -2.94], ["Mg", -2.06, 2.04, 2.94], ["Zn", -4.16, 0.0, 0.05], ["Zn", 0.0, 4.16, -0.06], ["Zn", 4.17, 0.0, 0.06], ["Zn", 0.01, -4.17, -0.07]], "0": [["Se", -0.01, -2.14, 1.45], ["Se", -0.01, 2.15, 1.44], ["Se", 2.15, 0.01, -1.45], ["Se", -2.15, 0.0, -1.45], ["Zn", 0.01, -4.11, -0.01], ["Zn", -0.02, 4.12, -0.01], ["Mg", 2.06, -2.06, 2.92], ["Mg", 2.05, 2.07, 2.93], ["Mg", 2.06, -2.05, -2.93], ["Zn", 4.13, 0.01, 0.01], ["Mg", -2.07, 2.06, 2.93], ["Mg", -2.07, -2.06, 2.93], ["Mg", -2.06, 2.05, -2.94], ["Mg", 2.06, 2.06, -2.93], ["Zn", -4.14, -0.01, -0.02], ["Mg", -2.07, -2.05, -2.94]]}}}, "notes": {"on all the methods": ["Charges from +2 to −4 were calculated, in a supercell of 48 atoms whose images lie 10.8 Å apart. There, at one mean-value k-point, away from Γ, VASP relaxed 55 defect structures with PBEsol, and then, with r²SCAN+rVV10, the best at each charge that the defect held. A relaxation stops, often at its first step in the second functional, once it is predicted to gain under 4 meV more in the first or 8 meV in the second (16 after its first step), and that gain is counted. One that runs out of steps may have up to 50 meV left. The size correction (after Kumagai and Oba) uses a static permittivity of 7.8 to 8.1 by axis. Of the structures in PBEsol, 12 began from random distortions, at charges of +2, +1 and 0. Where PBEsol left other forms near the best there, the lowest few were relaxed in r²SCAN+rVV10 too. Last, seven in PBEsol began from the best structure of a nearby charge. That stage found no clearly lower state that is counted.", "Only the nearest neighbours are listed, so longer bonds may be left out.", "Every value leaves out spin–orbit coupling, which in r²SCAN+rVV10 narrows the host's gap by 0.12 eV (5%).", "The host was relaxed with its symmetry kept. On a coarser k-mesh that both codes took, VASP's gap with the supercell's PAW files differs from our DFT code's in HSE06 by −0.015 eV (−0.5%), and in DD-RSH-CAM by −0.023 eV (−0.6%).", "DD-RSH-CAM's share of exact exchange comes from the electronic permittivity in r²SCAN, and wasn't made self-consistent. Fitted to the screening in the random-phase approximation on r²SCAN's bands, its inverse range is 1.19 Å⁻¹.", "The search can still miss a lower structure. In 91 settled defects of a random sample, twelve further random starting structures at each charge that they held lowered the least energy at some Fermi level by over 0.1 eV in 11, in r²SCAN's first supercell. The median of those falls was 0.4 eV (17% of the gap), and the largest 1.9 eV. Counting unstable charges too, 27 of 424 states fell by over 0.1 eV. This record's values include no such further random structures.", "To scale any error here, 0.1 eV is 3.4% of this crystal's gap in HSE06. The tests and other runs of ours that the methods' notes cite mostly used earlier builds of the programs."], "on r²SCAN+rVV10": ["Aligned by the mean electrostatic potential, HSE06's valence-band top lies 0.35 eV below r²SCAN+rVV10's, and its conduction-band bottom 0.18 eV above r²SCAN+rVV10's, whose gap is 2.42 eV with the supercell's settings. Unless it is said below, a deep level stays put while those edges move, so its depth changes by that edge's shift.", "With r²SCAN+rVV10, VASP also relaxed the states that are stable or nearly so in a larger supercell, of 96 atoms whose images lie 14.2 Å apart, and corrected them likewise. That changed their energies by −0.01 eV at +2, +0.05 eV at +1 and +0.05 eV at 0. The results include those changes, while the structures and the relaxation that follows a capture are the first cell's. Any other charge takes the change of the nearest one that was repeated.", "At a charge of +2, it has 4 Se at 2.41 Å, where Zn had 4 Se at 2.46 Å. At a charge of +1, with one unpaired electron and 90% of the atoms' spin on one Ti, it has 4 Se at 2.48 Å, where Zn had 4 Se at 2.46 Å. At a charge of 0, with two unpaired electrons and 94% of the atoms' spin on one Ti, it has 4 Se at 2.59 Å, where Zn had 4 Se at 2.46 Å.", "These energies put the crystal 29 meV per atom above its competing phases of other formulas, which is within the functional's error, so it is taken as level with them, which narrows the chemical potentials' range or fixes them.", "Of that relaxation, 0.13 eV is the correction for the cell's size, mostly for the ions' polarisation beyond it. The motion and its forces are only those within the cell. By the forces that set off that motion, the phonons' mean energy is 27 meV, and so the Huang–Rhys factor is 15. That makes the band 0.25 eV wide at half its height in the cold, and 0.36 eV at 300 K. The two states' parabolas cross 1.3 eV up, which is the classical barrier to capture without light. Any error in HSE06's gap passes into these energies. Stiff modes rule the phonons' mean energy, so the Huang–Rhys factor is a lower bound. This isn't the light of a transition within Ti's own d or f shells, which wasn't calculated. In our tests of an earlier version of this method in GaN, emission peaks were 0.15 to 0.9 eV too low, or 4 to 26% of its gap.", "Where Ti has a partly filled d or f shell, its levels are less sure, since r²SCAN misplaces such a shell.", "With the Fermi level at the valence-band top, the formation energy is 8.11 eV at a charge of −2, 12.68 eV at −3 and 16.65 eV at −4. By these runs those charges are never stable, and in a larger cell the defect may not keep them.", "With the Fermi level less than 0.79 eV above the valence-band top its energy is below zero, so it would form until it had pushed the Fermi level back.", "HSE06 often makes so wide a gap too narrow, by a few tenths of an eV or, in the widest, by over 2 eV, so levels may lie further from one edge or both than is given, and one just inside the true gap may be missed. The edges' error also passes into the formation energies of charged states, and of those with a shallow or localised carrier.", "The chemical potentials rest on energies at 0 K in r²SCAN+rVV10, by our DFT code, of the elements, the host and any competing phases, each relaxed within its symmetry and searched for lower magnetic states in small cells. Those phases were picked from lists of known and predicted crystals by earlier calculations and learned potentials' estimates, so one may have been missed. Unmeasured cells that seem to be only the host with a little of the guest weren't counted."], "on HSE06": ["Our DFT code then relaxed the perfect cell and seven of the defect's structures in HSE06, on the same lattice but without dispersion forces. The perfect cell's atoms moved by up to 0.01 Å, which gained 0.00 eV, and the defect's structures were given the same moves beforehand. The valence-band top and the gap of 2.94 eV are HSE06's by our DFT code for the crystal's own cell, whose atoms were relaxed likewise, but on a k-mesh and with its symmetry kept. That hardly changed the gap.", "At each structure's end our DFT code searched for a lower electronic state, with the net spin free. The atoms were held in that search, so it can miss a state that is lower only once they have moved. For the states that count it found none more than 0.03 eV lower.", "With r²SCAN+rVV10, VASP also relaxed the states that are stable or nearly so in a larger supercell, of 96 atoms whose images lie 14.2 Å apart, and corrected them likewise. That changed their energies by −0.01 eV at +2, +0.05 eV at +1 and +0.05 eV at 0. HSE06 wasn't run in that cell, and its energies at those charges are given the same changes. Any other charge takes the change of the nearest one that was repeated.", "As the Fermi level rises through the gap, the defect's charge goes from +2 to +1, then 0. (+2/+1) lies 0.51 eV above the valence-band top and 2.43 eV below the conduction-band bottom. (+1/0) lies 1.75 eV above the valence-band top and 1.20 eV below the conduction-band bottom. No negative state was found to be stable in the gap.", "At a charge of +2, it has 4 Se at 2.39 Å, where Zn had 4 Se at 2.47 Å. At a charge of +1, with one unpaired electron and 93% of the atoms' spin on one Ti, it has 4 Se at 2.48 Å, where Zn had 4 Se at 2.47 Å. At a charge of 0, with two unpaired electrons and 86% of the atoms' spin on one Ti, it has 4 Se at 2.57 Å, where Zn had 4 Se at 2.47 Å.", "The defect's own relaxation in HSE06 gained 0.01 eV at +2, 0.00 eV at +1, 0.00 eV at 0, 0.01 eV at −1, 0.01 eV at −2, 0.01 eV at −3 and 0.02 eV at −4.", "At a charge of 0 the defect can capture a hole from the valence-band top, which frees 1.75 eV. The atoms then move, by 2.6 amu^½ Å in mass-weighted distance, and give 0.39 eV to phonons, so the emission peaks at 1.35 eV. Of that relaxation, 0.13 eV is the correction for the cell's size, mostly for the ions' polarisation beyond it. The motion and its forces are only those within the cell. By the forces that set off that motion, the phonons' mean energy is 29 meV, and so the Huang–Rhys factor is 14. That makes the band 0.25 eV wide at half its height in the cold, and 0.35 eV at 300 K. The two states' parabolas cross 1.2 eV up, which is the classical barrier to capture without light. Any error in HSE06's gap passes into these energies. Stiff modes rule the phonons' mean energy, so the Huang–Rhys factor is a lower bound. This isn't the light of a transition within Ti's own d or f shells, which wasn't calculated. This hybrid's light, as it's calculated here, wasn't checked against measurement.", "Where Ti has a partly filled d or f shell, its levels are less sure, since its starting structures and spins come from semilocal functionals, and a hybrid too can misplace such a shell.", "HSE06 often makes so wide a gap too narrow, by a few tenths of an eV or, in the widest, by over 2 eV, so levels may lie further from one edge or both than is given, and one just inside the true gap may be missed."], "on DD-RSH-CAM": ["Our DFT code then relaxed the perfect cell and eight of the defect's structures in DD-RSH-CAM, on the same lattice but without dispersion forces. The perfect cell's atoms moved by up to 0.02 Å, which gained 0.04 eV, and the defect's structures were given the same moves beforehand. The valence-band top and the gap of 3.75 eV are DD-RSH-CAM's by our DFT code for the crystal's own cell, whose atoms were relaxed likewise, but on a k-mesh and with its symmetry kept. That widened the gap by 0.01 eV. DD-RSH-CAM's share of exact exchange falls from 100% at short range to 19% at long range, which is the inverse of the crystal's electronic permittivity, and is half way between at 0.4 Å.", "At each structure's end our DFT code searched for a lower electronic state, with the net spin free. The atoms were held in that search, so it can miss a state that is lower only once they have moved. For the states that count it found none more than 0.03 eV lower.", "With r²SCAN+rVV10, VASP also relaxed the states that are stable or nearly so in a larger supercell, of 96 atoms whose images lie 14.2 Å apart, and corrected them likewise. That changed their energies by −0.01 eV at +2, +0.05 eV at +1 and +0.05 eV at 0. DD-RSH-CAM wasn't run in that cell, and its energies at those charges are given the same changes. Any other charge takes the change of the nearest one that was repeated.", "As the Fermi level rises through the gap, the defect's charge goes from +2 to +1, then 0. (+2/+1) lies 0.48 eV above the valence-band top and 3.27 eV below the conduction-band bottom. (+1/0) lies 1.94 eV above the valence-band top and 1.81 eV below the conduction-band bottom. No negative state was found to be stable in the gap.", "That puts (+2/+1) 2.09 eV and (+1/0) 1.08 eV below HSE06's conduction-band bottom.", "At a charge of +2, it has 4 Se at 2.39 Å, where Zn had 4 Se at 2.47 Å. At a charge of +1, with one unpaired electron and 95% of the atoms' spin on one Ti, it has 4 Se at 2.49 Å, where Zn had 4 Se at 2.47 Å. At a charge of 0, with two unpaired electrons and 89% of the atoms' spin on one Ti, it has 4 Se at 2.59 Å, where Zn had 4 Se at 2.47 Å.", "The defect's own relaxation in DD-RSH-CAM gained 0.03 eV at +2, 0.00 eV at +1, 0.00 eV at 0, 0.01 eV at −1, 0.03 eV at −2, 0.05 eV at −3 and 0.07 eV at −4.", "At a charge of 0 the defect can capture a hole from the valence-band top, which frees 1.94 eV. The atoms then move, by 2.8 amu^½ Å in mass-weighted distance, and give 0.46 eV to phonons, so the emission peaks at 1.48 eV. Of that relaxation, 0.14 eV is the correction for the cell's size, mostly for the ions' polarisation beyond it. The motion and its forces are only those within the cell. By the forces that set off that motion, the phonons' mean energy is 29 meV, and so the Huang–Rhys factor is 16. That makes the band 0.27 eV wide at half its height in the cold, and 0.38 eV at 300 K. The two states' parabolas cross 1.2 eV up, which is the classical barrier to capture without light. Any error in DD-RSH-CAM's gap passes into these energies. Stiff modes rule the phonons' mean energy, so the Huang–Rhys factor is a lower bound. This isn't the light of a transition within Ti's own d or f shells, which wasn't calculated. This hybrid's light, as it's calculated here, wasn't checked against measurement.", "Where Ti has a partly filled d or f shell, its levels are less sure, since its starting structures and spins come from semilocal functionals, and a hybrid too can misplace such a shell."]}, "run_times": ["HSE06 single point, with a search for lower states, in our DFT code, 2 runs (48 atoms): 198 to 339 s each on 8 vCPUs (AMD EPYC, Intel Xeon).", "HSE06 relaxation, with a search for lower states, in our DFT code, 8 runs (48 atoms): 113 to 1,465 s each on 8 vCPUs (AMD EPYC, Intel Xeon).", "HSE06 band edges of the host in our DFT code, 2 runs (4 atoms): 7 to 9 s each on 16 vCPUs (AMD EPYC).", "HSE06 relaxation of the host's own cell in our DFT code (4 atoms): 27 s on 8 vCPUs (Intel Xeon).", "DD-RSH-CAM single point, with a search for lower states, in our DFT code, 2 runs (48 atoms): 247 to 585 s each on 8 vCPUs (AMD EPYC).", "DD-RSH-CAM relaxation, with a search for lower states, in our DFT code, 9 runs (48 atoms): 201 to 1,788 s each on 8 vCPUs (AMD EPYC, Intel Xeon).", "DD-RSH-CAM band edges of the host in our DFT code, 2 runs (4 atoms): 10 to 18 s each on 16 vCPUs (AMD EPYC).", "DD-RSH-CAM relaxation of the host's own cell in our DFT code (4 atoms): 16 s on 8 vCPUs (Intel Xeon).", "HSE06 single point of a reference in our DFT code, 2 runs (2 atoms): 21 to 24 s each on 8 vCPUs (AMD EPYC).", "r²SCAN+rVV10 single point, with a search for lower states, in our DFT code, 4 runs (48 atoms): 41 to 290 s each on 8 vCPUs (AMD EPYC, Intel Xeon).", "r²SCAN+rVV10 single point of a reference in our DFT code, 2 runs (2 atoms): 4 to 7 s each on 8 vCPUs (AMD EPYC).", "G₀W₀ of the host in our DFT code (4 atoms): 22 s on 16 vCPUs (Intel Xeon).", "G₀W₀ of a doped supercell in our DFT code (48 atoms): 122 s on 16 vCPUs (Intel Xeon)."]}